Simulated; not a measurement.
{"material": "amorphous Al₆₀Si₄₀ oxynitride with 8% N", "nominal_atomic_percent": {"Al": 22.77, "N": 4.96, "O": 57.08, "Si": 15.18}, "how_its_cells_were_made": "The learned potential PET-MAD-S 1.6 cooled 6 melts of about 101 atoms (starting temperature 3700 to 4300 K) at 82 to 95 K/ps, with its pressure corrected to DFT's, to 45% of their starting temperature, and then to 300 K in a few ps. VASP, in r²SCAN+rVV10 without spin, then relaxed each glass's atoms and volume at 0 K. Springs kept the hot anions from pairing. So fast a quench leaves more disorder than a real glass has, and the composition may really crystallise or unmix.", "cell": "Number 6 of 6. One cell's values scatter about the glass's.", "atoms_in_the_cell": {"Al": 23, "N": 5, "O": 59, "Si": 16}, "structure": {"method": "A learned potential's quench, last relaxed in r²SCAN+rVV10 by our DFT code.", "cubic_cell_side_angstrom": 10.521, "positions_angstrom": {"Al": [[6.58, 0.56, 1.38], [0.19, 8.73, 2.62], [0.21, 1.16, 3.93], [0.02, 2.28, 9.19], [10.43, 8.06, 7.58], [9.08, 9.84, 10.42], [4.63, 1.76, 6.9], [8.23, 4.48, 5.04], [6.95, 0.72, 8.71], [6.47, 5.95, 9.87], [5.21, 0.07, 4.38], [1.19, 3.96, 4.85], [7.87, 3.41, 0.34], [6.94, 3.42, 8.0], [7.74, 6.45, 7.03], [9.74, 0.78, 6.89], [9.61, 3.9, 7.11], [3.85, 4.78, 5.69], [3.23, 1.98, 4.02], [5.01, 7.22, 3.52], [2.61, 7.93, 8.77], [3.85, 4.49, 2.78], [3.94, 7.85, 5.76]], "N": [[1.27, 7.0, 7.94], [1.37, 7.39, 2.21], [6.73, 8.01, 7.06], [7.87, 4.56, 6.91], [4.55, 6.27, 5.07]], "O": [[0.73, 9.85, 3.97], [4.3, 3.6, 7.06], [4.06, 8.08, 7.59], [7.97, 6.41, 8.91], [1.57, 4.63, 0.4], [7.93, 6.19, 4.8], [6.42, 10.42, 5.61], [0.8, 1.23, 7.85], [7.32, 5.03, 0.51], [8.23, 8.01, 0.6], [5.63, 7.43, 9.57], [5.49, 3.93, 2.52], [10.09, 0.78, 10.11], [1.76, 4.98, 3.54], [7.29, 2.55, 9.48], [3.77, 8.71, 1.92], [9.08, 7.95, 3.01], [2.15, 0.0, 0.99], [3.87, 6.24, 2.23], [4.32, 1.36, 5.28], [8.23, 10.41, 7.47], [9.36, 7.06, 6.59], [10.15, 6.22, 10.35], [9.57, 8.52, 9.15], [1.43, 2.13, 10.44], [9.67, 1.23, 5.25], [1.53, 2.27, 4.44], [8.44, 8.85, 5.16], [3.7, 3.66, 4.37], [2.07, 4.8, 6.19], [6.25, 1.9, 7.45], [9.67, 3.57, 0.0], [0.5, 4.27, 8.14], [3.46, 1.28, 8.05], [6.48, 7.28, 2.59], [10.29, 9.71, 1.24], [3.52, 0.45, 3.17], [2.28, 0.06, 6.12], [3.09, 5.35, 8.43], [4.76, 8.81, 4.43], [5.72, 4.69, 8.79], [7.52, 0.11, 10.32], [10.15, 5.19, 2.18], [7.37, 2.28, 1.59], [10.02, 4.12, 5.38], [0.11, 9.46, 6.54], [7.52, 3.3, 4.08], [9.27, 2.35, 7.85], [5.69, 9.99, 8.51], [2.23, 8.1, 5.39], [2.87, 7.37, 10.39], [2.03, 9.58, 8.65], [3.03, 3.11, 1.94], [7.33, 9.78, 2.27], [0.02, 6.75, 4.41], [0.2, 1.49, 2.23], [5.96, 1.26, 3.19], [4.89, 0.36, 0.89], [3.72, 3.37, 9.91]], "Si": [[4.17, 4.2, 8.61], [3.61, 10.33, 1.66], [6.52, 2.78, 2.95], [1.61, 5.42, 7.7], [5.59, 8.41, 8.27], [1.37, 9.42, 5.46], [7.41, 9.41, 6.31], [7.66, 8.24, 2.19], [2.9, 7.41, 1.45], [10.49, 4.86, 0.62], [0.71, 6.11, 3.06], [9.06, 7.36, 4.82], [2.19, 0.37, 7.75], [2.48, 3.27, 0.44], [8.97, 7.18, 9.92], [0.67, 0.7, 0.9]]}}, "density": {"method": "The volume that VASP's r²SCAN+rVV10 gave after the learned potential's quench.", "known_error": "It was 4% from the measured density (root mean square) in 45 oxide glasses and dense films.", "g_per_cm3": 2.97}, "thermal_conductivity": {"method": "Calculated by the harmonic theory of Allen and Feldman, in r²SCAN+rVV10 without spin, by our plane-wave PAW DFT code. That relaxed the cell's atoms again at its volume, to 0.003 eV/Å, and found its force constants by perturbation theory, at 500 eV and Γ. They were interpolated to 4×4×4 wavevectors, with the long-ranged forces of the Born charges. A mode's diffusivity sums its couplings to the others by the heat flux, and we gave that sum's delta function a Gaussian's standard deviation of 1.5 meV, which is four spacings of the lower half of the modes. The modes have Bose–Einstein statistics, and the structure is frozen at every temperature. Anharmonicity, the long free paths of sound waves, any electrons' heat and a film's interfaces are left out.", "known_error": "It usually reads low, and it failed its check on films. For about 55 bulk oxide glasses at room temperature, it gave a median 0.8 of the measured value, and 0.65 to 1.1 for eight in ten. About a quarter of those were measured as diffusivities, which we multiplied by our own heat capacities. For 19 oxide and nitride films the median was 0.8 too, but that range was 0.5 to 1.6, and it predicted the changes between one laboratory's films no better than assuming none. In–Zn and In–Ga–Zn oxides read 0.45 to 0.75, and no oxide of Hf or Zr could be checked. Other temperatures are nearly unchecked, and the cold values can be much lower still, as Si₃N₄'s was at 100 K.", "at_300_k_w_per_m_k": 1.25, "along_x_y_and_z_at_300_k_w_per_m_k": [1.18, 1.31, 1.25], "by_temperature_w_per_m_k": {"100 K": 0.516, "150 K": 0.788, "200 K": 0.99, "250 K": 1.14, "300 K": 1.25, "400 K": 1.39, "500 K": 1.48, "600 K": 1.53}}, "dielectric_response": {"method": "Perturbation theory in r²SCAN+rVV10 by our DFT code, on a shifted 2×2×2 mesh, with the ions' part from the harmonic modes at Γ. One soft mode can dominate that part in a cell.", "known_error": "These weren't themselves checked against measurements. In 356 oxide cells both constants were a median 2% above those of a method in VASP, whose static constant erred by about 25% against measured oxides. That one was 1.6 to 1.8 times too high for five of nine films with much La or Zr, and only 0.4 to 0.6 of the four highest measured constants, those of Nb₂O₅, SrTa₂O₆, LaLuO₃ and a bismuth borate.", "electronic_dielectric_constant": 2.78, "static_dielectric_constant": 7.69, "mean_born_charges_e": {"Al": 2.78, "N": -2.05, "O": -1.79, "Si": 3.25}}, "run_times": ["r²SCAN+rVV10 relaxation, perturbation theory with a field and Allen–Feldman sums in our DFT code (103 atoms): 407 s on 16 vCPUs (AMD EPYC)."]}